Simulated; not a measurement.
{"formula": "CaF2", "space_group": "Fm-3m", "property": "a dopant's or impurity's charge states, levels and formation energy", "of": {"defect": "interstitial Ag"}, "series": ["Guests between the atoms in CaF2 (Fm-3m)", "Ag between the atoms in different crystals"], "results": {"r²SCAN": {"method": {"name": "r²SCAN supercell at one k-point, searched from several starting structures in PBEsol, with more supplied afterwards, corrected for its size, and set against HSE06's band edges, with the energies of the states that are stable or nearly so from a larger supercell of 117 atoms", "program": "VASP 6.6.1 for the supercells and the alignment of the band edges, and our DFT code for the host's permittivities, gap in HSE06 and competing phases, with our own scripts for the search, the relaxations and the size correction", "known_error": "As it's run here, against 10 measured levels of interstitials (all in Si or Ge), this method was 0.08 eV off on average, or 7% of the gap (18% at worst), where guessing mid-gap is 27% off. Any that it didn't find in the gap (2) count as at its edge. That passed our mark. As it's run here, against 33 measured levels of 4d and 5d metals on a site (21 in Si or Ge), this method was 0.18 eV off on average, or 14% of the gap (35% at worst), and mostly too high, where guessing mid-gap is 26% off. Any that it didn't find in the gap (5) count as at its edge. That passed our mark. The tests of the method as it's run here weren't blind: the calculation, and our rules for which values count, were refined after results on those cases had been seen, though nothing was fitted to them. Formation energies were checked only for 8 interstitial 3d metals in Si, and were 0.43 eV (16%) from measured ones on average, and mostly too low.", "formation_energies": "They are VASP's, all lowered by 0.11 eV, which is our DFT code's difference from it on single points at a charge of +1, each with its own elements. That is because VASP's PAW files here are lighter. At a charge of +3 the shifted energy still lies about 0.16 eV above our DFT code's."}, "values": {"host_band_gap_in_HSE06_eV": 9.44, "stable_charges": [2, 1, -1], "further_charges_may_be_stable": true, "transition_levels": [{"charges": "+2/+1", "above_valence_band_eV": 1.57, "below_conduction_band_eV": 7.88}, {"charges": "+1/-1", "above_valence_band_eV": 7.2, "below_conduction_band_eV": 2.24}], "formation_energy_with_fermi_level_at_valence_band_top_eV": {"+2": -3.21, "+1": -1.64, "0": 5.79, "-1": 12.76}, "formation_energy_with_fermi_level_in_mid_gap_eV": 3.08, "growth_for_these_energies": {"favours_the_defect": "most", "chemical_potentials_from_elements_at_0_K_eV": {"Ag": 0.0}, "in_equilibrium_with": ["elemental Ag"]}, "unpaired_electrons": {"+2": 1, "+1": 0, "-1": 0}, "capture_of_a_carrier": {"charge_before": -1, "captures": "hole", "zero_phonon_line_eV": 6.97, "relaxation_energy_eV": 2.37, "mean_phonon_energy_meV": null, "huang_rhys_factor": null, "classical_barrier_to_nonradiative_capture_eV": null, "emission_peak_if_radiative_eV": 4.6, "emission_width_at_300_K_eV": null}}, "bader_charges": {"method": "Bader's partition of r²SCAN's density in our DFT code, on VASP's structures and spins, in units of e. They are usually much smaller than formal charges.", "by_the_cell's_charge": {"+3": {"guest": 1.42, "nearest_neighbours": [{"element": "F", "count": 8, "mean_charge": -0.72, "in_the_perfect_crystal": -0.85}]}, "+2": {"guest": 1.17, "nearest_neighbours": [{"element": "F", "count": 8, "mean_charge": -0.79, "in_the_perfect_crystal": -0.85}]}, "+1": {"guest": 0.72, "nearest_neighbours": [{"element": "Ca", "count": 6, "mean_charge": 1.68, "in_the_perfect_crystal": 1.69}, {"element": "F", "count": 8, "mean_charge": -0.83, "in_the_perfect_crystal": -0.85}]}, "−1": {"guest": -0.57, "nearest_neighbours": [{"element": "Ca", "count": 3, "mean_charge": 1.61, "in_the_perfect_crystal": 1.69}, {"element": "F", "count": 4, "mean_charge": -0.84, "in_the_perfect_crystal": -0.85}]}, "−3": {"guest": -1.7, "nearest_neighbours": [{"element": "Ca", "count": 6, "mean_charge": 1.57, "in_the_perfect_crystal": 1.69}, {"element": "F", "count": 8, "mean_charge": -0.86, "in_the_perfect_crystal": -0.85}]}}}, "second_code": {"method": "Our DFT code repeated the stable states in r²SCAN as single points on VASP's structures and spins, with its own PAW files and its own energies of the elements. It then searched each for a lower electronic state, with the spin free and the atoms held. The structures, the band edges, any change in a larger supercell and any hydrogen-like estimate are taken from the first calculation, so those aren't checked.", "levels_above_valence_band": {"(+2/+1)": {"VASP_eV": 1.57, "dft_eV": 1.64, "difference_as_percent_of_the_gap": 0.7}, "(+1/−1)": {"VASP_eV": 7.2, "dft_eV": 7.15, "difference_as_percent_of_the_gap": -0.5}}, "formation_energy_from_the_elements_in_mid_gap": {"VASP_eV": 3.19, "dft_eV": 3.08, "difference_as_percent": -3.5}, "search_by_charge": {"+3": "It found no state more than 0.05 eV lower.", "+2": "It found no state more than 0.05 eV lower.", "+1": "It found no state more than 0.05 eV lower.", "−1": "It found no state more than 0.05 eV lower.", "−3": "It found no state more than 0.05 eV lower."}}, "g0w0": {"method": "Our DFT code ran G₀W₀ from r²SCAN, without spin–orbit coupling, on the host's own cell, with a k-mesh of 4×4×4, and on the defect's closed shells, with the supercell's 60 sites and one k-point. A closed shell's quasiparticle gives the level with the atoms held, and our own code corrects that for the cell's size, taking its charge as a point. VASP's energy of the relaxation that follows is added where an electron leaves, and subtracted where one arrives. A level that takes several electrons at once is the mean of its steps. These levels weren't converged in the cell's size or checked against measurements, and a d or f level can depend strongly on the functional from which G₀W₀ starts.", "host's_gap_eV": 11.57, "levels": {"(+2/+1)": {"r²SCAN's_level_as_percent_of_HSE06's_gap": 17, "G₀W₀'s_level_above_its_valence_band_eV": 2.15, "as_percent_of_its_gap": 19, "steps": [{"from_charge": 1, "to_charge": 2, "G₀W₀'s_level_with_the_atoms_held_eV": 0.75, "r²SCAN's_relaxation_energy_eV": 1.25, "change_in_a_larger_supercell_eV": 0.16}]}, "(+1/−1)": {"r²SCAN's_level_as_percent_of_HSE06's_gap": 76, "G₀W₀'s_level_above_its_valence_band_eV": 8.63, "as_percent_of_its_gap": 75, "steps": [{"from_charge": 1, "to_charge": 0, "G₀W₀'s_level_with_the_atoms_held_eV": 10.37, "r²SCAN's_relaxation_energy_eV": 1.44, "change_in_a_larger_supercell_eV": 0.02}, {"from_charge": -1, "to_charge": 0, "G₀W₀'s_level_with_the_atoms_held_eV": 5.88, "r²SCAN's_relaxation_energy_eV": 2.37, "change_in_a_larger_supercell_eV": 0.07}]}}}}, "HSE06": {"method": {"name": "HSE06 supercell at one k-point, with the atoms relaxed from where r²SCAN left them after a search in PBEsol, and from the structures that were supplied afterwards, and corrected for its size, with r²SCAN's changes of energy in a larger supercell of 117 atoms", "program": "Our DFT code, after the semilocal runs in VASP 6.6.1, with our own scripts for the search, the relaxations and the size correction", "known_error": "As it's run here, against 9 measured levels of interstitials (all in Si or Ge), this method was 0.13 eV off on average, or 12% of the gap (28% at worst), where guessing mid-gap is 26% off. Any that it didn't find in the gap (2) count as at its edge. That missed our pass mark, since it lacked over a fifth of the levels. It gave no value for 1 more. As it's run here, against 33 measured levels of 4d and 5d metals on a site (21 in Si or Ge), this method was 0.12 eV off on average, or 10% of the gap (32% at worst), and mostly too high, where guessing mid-gap is 26% off. Any that it didn't find in the gap (6) count as at its edge. That passed our mark. The tests of the method as it's run here weren't blind: the calculation, and our rules for which values count, were refined after results on those cases had been seen, though nothing was fitted to them."}, "values": {"host_band_gap_eV": 9.44, "stable_charges": null, "transition_levels": [{"charges": "+3/+2", "above_valence_band_eV": null, "below_conduction_band_eV": null}, {"charges": "+2/+1", "above_valence_band_eV": 1.55, "below_conduction_band_eV": 7.89}, {"charges": "+1/-1", "above_valence_band_eV": 7.25, "below_conduction_band_eV": 2.19}]}}, "DD-RSH-CAM": {"method": {"name": "DD-RSH-CAM supercell at one k-point, with the atoms relaxed from where r²SCAN left them after a search in PBEsol, and from the structures that were supplied afterwards, and corrected for its size, with r²SCAN's changes of energy in a larger supercell of 117 atoms", "program": "Our DFT code, after the semilocal runs in VASP 6.6.1, with our own scripts for the search, the relaxations and the size correction", "known_error": "As it's run here, against 9 measured levels of interstitials (all in Si or Ge), this method was 0.23 eV off on average, or 20% of the gap (54% at worst), and mostly too high, where guessing mid-gap is 26% off. Any that it didn't find in the gap (2) count as at its edge. That missed our pass mark, since it lacked over a fifth of the levels. It gave no value for 1 more. As it's run here, against 31 measured levels of 4d and 5d metals on a site (21 in Si or Ge), this method was 0.17 eV off on average, or 13% of the gap (32% at worst), and mostly too high, where guessing mid-gap is 25% off. Any that it didn't find in the gap (6) count as at its edge. That passed our mark. It gave no value for 2 more. The tests of the method as it's run here weren't blind: the calculation, and our rules for which values count, were refined after results on those cases had been seen, though nothing was fitted to them."}, "values": {"host_band_gap_eV": 13.34, "stable_charges": null, "transition_levels": [{"charges": "+3/+2", "above_valence_band_eV": null, "below_conduction_band_eV": null}, {"charges": "+2/+1", "above_valence_band_eV": 4.19, "below_conduction_band_eV": 9.15}, {"charges": "+1/-1", "above_valence_band_eV": 10.26, "below_conduction_band_eV": 3.08}], "capture_of_a_carrier": {"charge_before": 2, "captures": "electron", "zero_phonon_line_eV": 9.15, "relaxation_energy_eV": 2.36, "mean_phonon_energy_meV": 56, "huang_rhys_factor": 42.6, "classical_barrier_to_nonradiative_capture_eV": 4.87, "emission_peak_if_radiative_eV": 6.78, "emission_width_at_300_K_eV": 0.96}}}}, "agreement": "This defect has no settled list of stable charges in HSE06 or DD-RSH-CAM, so the functionals aren't compared on those, or on whether it has donor or acceptor levels. Of the levels that can be compared, (+2/+1) differs most: r²SCAN, HSE06 and DD-RSH-CAM put it 17%, 16% and 31% of the way up their gaps, and differ by 15% of the gap. Levels that aren't settled in HSE06 and DD-RSH-CAM are left out of this comparison, and may differ more. These results aren't independent: they share the structures that were supplied, the hybrids otherwise start from r²SCAN's structures and spins, or from each other's, and try no other charge, and r²SCAN takes HSE06's band edges.", "formation_energy_from_the_elements_in_mid_gap": {"about": "The guest comes from its element at 0 K, and any atom that it replaces returns to its own, so no compound limits their chemical potentials. The Fermi level is in the middle of HSE06's gap, and each method has its own lowest charge there. The elements have r²SCAN's structures and magnetic orders in each method, but for weak moments and moves worth under 0.05 eV, and any change that r²SCAN found in a larger supercell is added in each. Unless it's noted otherwise, the r²SCAN and rev-vdW-DF2 values are VASP's, shifted by our DFT code's difference from it on single points in r²SCAN. The HSE06 value comes from the same code and supercells as its levels, with no dispersion forces. The rev-vdW-DF2 value comes from single points in VASP on r²SCAN's structures and spins, at each charge within 0.5 eV of the lowest in r²SCAN. HSE06's and rev-vdW-DF2's formation energies haven't been checked against measurements.", "r²SCAN": {"program": "VASP, shifted towards our DFT code", "charge": 1, "energy_eV": 3.08}, "HSE06": {"program": "our DFT code", "charge": 1, "energy_eV": 3.3, "by_charge_with_fermi_level_at_valence_band_top_eV": {"+2": -2.98, "+1": -1.42, "−1": 13.08}}, "rev-vdW-DF2": {"program": "VASP, shifted towards our DFT code", "charge": 1, "energy_eV": 3.37}, "agreement": {"on_the_sign": "they agree", "spread_eV": 0.29, "spread_as_percent_of_the_mean_size": 9}}, "explaining_quantities": {"about": "These are for the first supercell, and the charges that came out stable, except those whose energy is only an estimate. Each functional relaxes from the last one's structure, and stops once it's predicted to gain under 8 meV more (16 in r²SCAN, after its first step), so distances may be a few hundredths of an Å off its own minimum, or still the last one's. One k-point can split bonds that should be equal, by as much as 6% for a soft centre in a narrow gap, and so a splitting of that size doesn't show a real distortion. A guest's move off its site may be false too. Orbitals are Kohn–Sham ones at the supercell's one k-point, which misses the band edges, and count from that functional's own valence-band top with no correction for the cell's charge, so they aren't transition levels. The nearest atoms needn't all be bonded.", "host_band_edges_on_r²SCAN's_structure_with_the_mean_potentials_aligned": {"r²SCAN": {"valence_band_top_eV": 0.0, "conduction_band_bottom_eV": 8.04}, "HSE06": {"valence_band_top_eV": -1.04, "conduction_band_bottom_eV": 8.41}}, "host_static_permittivity_in_r²SCAN_principal_values": [7.2, 7.2, 7.2], "r²SCAN": {"moments_and_shares": "within VASP's atomic spheres", "by_charge": {"+3": {"is_settled": false, "nearest_atoms_Å": {"F": [2.13, 2.13, 2.13, 2.13, 2.14, 2.13, 2.42, 2.42]}, "largest_move_of_a_host_atom_Å": 0.3, "the_cell's_moment_μB": 2, "moment_on_the_guest_μB": 0.83, "highest_filled_orbital": {"eV": -0.36, "percent_on_the_guest": 1}, "lowest_empty_orbital": {"eV": 0.24, "percent_on_the_guest": 47}}, "+2": {"nearest_atoms_Å": {"F": [2.09, 2.09, 2.3, 2.3, 2.36, 2.36, 2.37, 2.37]}, "largest_move_of_a_host_atom_Å": 0.26, "the_cell's_moment_μB": 1, "moment_on_the_guest_μB": 0.55, "highest_filled_orbital": {"eV": 0.13, "percent_on_the_guest": 48}, "lowest_empty_orbital": {"eV": 0.96, "percent_on_the_guest": 59}}, "+1": {"nearest_atoms_Å": {"F": [2.38, 2.38, 2.38, 2.38, 2.38, 2.38, 2.38, 2.38], "Ca": [2.87, 2.87, 2.87, 2.87]}, "largest_move_of_a_host_atom_Å": 0.16, "the_cell's_moment_μB": 0, "highest_filled_orbital": {"eV": 1.32, "percent_on_the_guest": 73}, "lowest_empty_orbital": {"eV": 7.06, "percent_on_the_guest": 49}}, "-1": {"nearest_atoms_Å": {"F": [2.57, 2.58, 2.96, 3.05, 3.16], "Ca": [2.63, 2.64, 2.76]}, "largest_move_of_a_host_atom_Å": 3.87, "the_cell's_moment_μB": 0, "highest_filled_orbital": {"eV": 4.34, "percent_on_the_guest": 63}, "lowest_empty_orbital": {"eV": 7.65, "percent_on_the_guest": 33}}, "-3": {"is_settled": false, "nearest_atoms_Å": {"Ca": [2.81, 2.9, 2.93, 2.99, 3.04, 3.17], "F": [2.91, 2.99, 3.01, 3.02, 3.07, 3.15]}, "largest_move_of_a_host_atom_Å": 3.7, "the_cell's_moment_μB": 0, "highest_filled_orbital": {"eV": 6.22, "percent_on_the_guest": 31}, "lowest_empty_orbital": {"eV": 7.5, "percent_on_the_guest": 19}}}}, "HSE06": {"moments_and_shares": "Hirshfeld's and Voronoi's, in our DFT code", "by_charge": {"+3": {"is_settled": false, "nearest_atoms_Å": {"F": [2.1, 2.1, 2.1, 2.1, 2.1, 2.11, 2.46, 2.46]}, "largest_move_of_a_host_atom_Å": 0.33, "the_cell's_moment_μB": 2, "moment_on_the_guest_μB": 0.93, "highest_filled_orbital": {"eV": -0.33, "percent_on_the_guest": 6}, "lowest_empty_orbital": {"eV": 2.09, "percent_on_the_guest": 48}}, "+2": {"is_settled": false, "nearest_atoms_Å": {"F": [2.07, 2.07, 2.31, 2.31, 2.36, 2.36, 2.36, 2.36]}, "largest_move_of_a_host_atom_Å": 0.29, "the_cell's_moment_μB": 1, "moment_on_the_guest_μB": 0.61, "highest_filled_orbital": {"eV": 0.24, "percent_on_the_guest": 37}, "lowest_empty_orbital": {"eV": 2.95, "percent_on_the_guest": 61}}, "+1": {"is_settled": false, "nearest_atoms_Å": {"F": [2.38, 2.38, 2.38, 2.38, 2.38, 2.38, 2.38, 2.38], "Ca": [2.89, 2.89, 2.89, 2.89]}, "largest_move_of_a_host_atom_Å": 0.18, "the_cell's_moment_μB": 0, "highest_filled_orbital": {"eV": 1.41, "percent_on_the_guest": 66}, "lowest_empty_orbital": {"eV": 8.72, "percent_on_the_guest": 32}}, "-1": {"is_settled": false, "nearest_atoms_Å": {"F": [2.6, 2.62, 3.0, 3.1, 3.16], "Ca": [2.62, 2.66, 2.75]}, "largest_move_of_a_host_atom_Å": 3.85, "the_cell's_moment_μB": 0, "highest_filled_orbital": {"eV": 5.08, "percent_on_the_guest": 53}, "lowest_empty_orbital": {"eV": 8.99, "percent_on_the_guest": 30}}, "-3": {"is_settled": false, "nearest_atoms_Å": {"Ca": [2.8, 2.9, 2.92, 3.02, 3.04, 3.17], "F": [2.9, 2.98, 3.02, 3.02, 3.06, 3.14]}, "largest_move_of_a_host_atom_Å": 3.7, "the_cell's_moment_μB": 0, "highest_filled_orbital": {"eV": 7.14, "percent_on_the_guest": 24}, "lowest_empty_orbital": {"eV": 8.89, "percent_on_the_guest": 15}}}}, "DD-RSH-CAM": {"moments_and_shares": "Hirshfeld's and Voronoi's, in our DFT code", "by_charge": {"+3": {"is_settled": false, "nearest_atoms_Å": {"F": [2.03, 2.04, 2.04, 2.04, 2.04, 2.05, 2.5, 2.5]}, "largest_move_of_a_host_atom_Å": 0.38, "the_cell's_moment_μB": 2, "moment_on_the_guest_μB": 1.13, "highest_filled_orbital": {"eV": -0.34, "percent_on_the_guest": 2}, "lowest_empty_orbital": {"eV": 6.78, "percent_on_the_guest": 57}}, "+2": {"is_settled": false, "nearest_atoms_Å": {"F": [2.03, 2.03, 2.29, 2.29, 2.34, 2.34, 2.34, 2.34]}, "largest_move_of_a_host_atom_Å": 0.33, "the_cell's_moment_μB": 1, "moment_on_the_guest_μB": 0.73, "highest_filled_orbital": {"eV": 0.3, "percent_on_the_guest": 32}, "lowest_empty_orbital": {"eV": 8.07, "percent_on_the_guest": 72}}, "+1": {"is_settled": false, "nearest_atoms_Å": {"F": [2.37, 2.37, 2.37, 2.37, 2.37, 2.37, 2.37, 2.37], "Ca": [2.89, 2.89, 2.89, 2.89]}, "largest_move_of_a_host_atom_Å": 0.18, "the_cell's_moment_μB": 0, "highest_filled_orbital": {"eV": 1.63, "percent_on_the_guest": 66}, "lowest_empty_orbital": {"eV": 13.08, "percent_on_the_guest": 28}}, "-1": {"is_settled": false, "nearest_atoms_Å": {"F": [2.58, 2.61, 2.96, 3.05, 3.16, 3.18], "Ca": [2.67, 2.69, 2.74]}, "largest_move_of_a_host_atom_Å": 3.82, "the_cell's_moment_μB": 0, "highest_filled_orbital": {"eV": 7.07, "percent_on_the_guest": 54}, "lowest_empty_orbital": {"eV": 12.96, "percent_on_the_guest": 30}}, "-3": {"is_settled": false, "nearest_atoms_Å": {"Ca": [2.82, 2.96, 2.97, 3.0, 3.02, 3.16], "F": [2.86, 2.96, 3.02, 3.03, 3.06, 3.14]}, "largest_move_of_a_host_atom_Å": 3.68, "the_cell's_moment_μB": 0, "highest_filled_orbital": {"eV": 9.18, "percent_on_the_guest": 25}, "lowest_empty_orbital": {"eV": 12.89, "percent_on_the_guest": 16}}, "-4": {"is_settled": false, "nearest_atoms_Å": {"Ca": [2.71, 2.91, 2.93, 3.05, 3.12, 3.31], "F": [3.05, 3.14, 3.17, 3.2, 3.23, 3.25]}, "largest_move_of_a_host_atom_Å": 3.97, "the_cell's_moment_μB": 1, "moment_on_the_guest_μB": 0.22, "highest_filled_orbital": {"eV": 9.42, "percent_on_the_guest": 21}, "lowest_empty_orbital": {"eV": 12.82, "percent_on_the_guest": 19}}}}}, "structure": {"host": {"relaxed_in": "r²SCAN", "relaxed_by": "our DFT code", "cell": {"a": 5.438}, "sites": [["Ca", "4a", 0, 0, 0], ["F", "8c", 0.25, 0.25, 0.25]], "starting_structure": "a measured one from the Crystallography Open Database"}, "defect_in_r²SCAN": {"supercell_vectors_Å": [[-2.719, 5.438, 8.157], [8.157, 5.438, 2.719], [-8.157, 5.438, -2.719]], "the_16_nearest_atoms_from_the_guest_by_charge_Å": {"+3, not settled": [["F", -1.26, -1.16, 1.26], ["F", 1.26, 1.16, -1.27], ["F", -1.18, -1.26, -1.25], ["F", 1.18, 1.26, 1.25], ["F", 1.25, -1.27, 1.18], ["F", -1.25, 1.26, -1.18], ["F", -1.39, 1.43, 1.39], ["F", 1.39, -1.43, -1.39], ["Ca", 2.96, -0.06, -0.04], ["Ca", -2.96, 0.06, 0.04], ["Ca", -0.08, 0.08, 2.97], ["Ca", 0.07, -0.08, -2.97], ["Ca", -0.06, 3.01, 0.06], ["Ca", 0.06, -3.01, -0.06], ["F", -1.35, -3.99, 1.39], ["F", 1.35, 3.99, -1.39]], "+2": [["F", -1.23, 1.19, 1.2], ["F", 1.23, -1.19, -1.21], ["F", -1.36, -1.31, -1.32], ["F", 1.36, 1.31, 1.32], ["F", 1.34, -1.37, 1.39], ["F", -1.34, 1.37, -1.39], ["F", 1.35, 1.4, -1.35], ["F", -1.35, -1.4, 1.35], ["Ca", -0.02, 0.07, -2.92], ["Ca", 0.02, -0.07, 2.92], ["Ca", 2.94, 0.03, 0.04], ["Ca", -2.94, -0.03, -0.04], ["Ca", 0.03, 2.94, -0.06], ["Ca", -0.03, -2.94, 0.05], ["F", -1.36, 4.01, 1.4], ["F", 1.36, -4.01, -1.4]], "+1": [["F", 1.38, 1.37, -1.37], ["F", 1.38, -1.37, -1.37], ["F", 1.37, -1.37, 1.38], ["F", -1.38, 1.37, 1.37], ["F", -1.38, -1.37, 1.37], ["F", 1.37, 1.37, 1.38], ["F", -1.37, -1.37, -1.38], ["F", -1.37, 1.37, -1.38], ["Ca", 2.87, 0.0, 0.01], ["Ca", -0.01, 0.0, 2.87], ["Ca", -2.87, 0.0, -0.01], ["Ca", 0.01, 0.0, -2.87], ["Ca", 0.0, 2.88, 0.0], ["Ca", 0.0, -2.88, 0.0], ["F", 1.36, -1.36, 4.1], ["F", 1.36, 1.36, 4.1]], "-1": [["F", -0.55, 1.01, 2.29], ["F", 2.29, 1.14, -0.34], ["Ca", 0.86, -0.78, -2.35], ["Ca", -2.33, -0.75, 0.97], ["Ca", 0.86, 2.43, 0.99], ["F", 2.4, -1.54, -0.8], ["F", -0.73, -1.69, 2.43], ["F", 0.32, -2.79, -1.46], ["F", 2.12, 0.87, 2.27], ["F", -1.62, -2.86, 0.46], ["Ca", 0.6, -3.24, 0.75], ["F", -0.6, 3.32, -0.49], ["F", -0.58, 0.8, -3.28], ["Ca", -1.93, 2.14, -1.87], ["F", 2.04, -1.86, 2.09], ["F", -3.32, 0.84, -0.48]], "-3, not settled": [["Ca", 0.17, -0.15, -2.8], ["Ca", 0.15, 2.88, 0.27], ["F", -0.19, -2.2, -1.9], ["Ca", -2.91, -0.13, 0.3], ["F", 2.19, 2.03, -0.03], ["Ca", 0.05, -2.98, 0.28], ["F", -2.02, -2.19, 0.41], ["F", 0.02, 1.96, 2.3], ["Ca", 3.03, -0.02, 0.24], ["F", 2.33, -0.13, -1.99], ["F", -2.05, -0.07, 2.39], ["Ca", 0.14, -0.11, 3.16], ["F", 0.01, -2.28, 2.46], ["F", 2.34, 0.1, 2.5], ["F", -1.22, 1.3, -3.89], ["F", -1.25, 3.93, -1.19]]}}}, "notes": {"on all the methods": ["Charges from +3 to −4 were calculated, in a supercell of 60 atoms whose images lie 10.2 Å apart. There, at one mean-value k-point, away from Γ, VASP relaxed 126 defect structures with PBEsol, and then, with r²SCAN, the best at each charge that the defect held. A relaxation stops, often at its first step in the second functional, once it is predicted to gain under 4 meV more in the first or 8 meV in the second (16 after its first step), and that gain is counted. One that runs out of steps may have up to 50 meV left. The size correction (after Kumagai and Oba) uses a static permittivity of 7.2. Of the structures in PBEsol, 104 began from random places, at charges of +3, +2, +1, 0 and −1. An earlier best structure at each such charge was also relaxed further in PBEsol, towards a tolerance of 0.2 meV. Where PBEsol left other forms near the best there, the lowest few were relaxed in r²SCAN too. Last, four in PBEsol began from the best structure of a nearby charge. That stage, with its finds carried to nearby charges, lowered the first supercell's own state by 0.50 eV at −1. Since the first supercell's size can decide between close structures, three more of them, at a charge of −1, were relaxed in r²SCAN in a larger one too. No clearly lower state came of that. After all that, four more structures were supplied, since other runs of ours suggested a lower state or a further stable charge. At −1, −2, −3 and −4 there were four that we had reached by relaxations, at this charge or others, from a structure that our searches by DFT had found for another guest in this crystal. Each was relaxed in r²SCAN in the first supercell and, if it was sound there, in the larger one, which decides. That lowered r²SCAN's own state by 0.44 eV at −1. At −2, −3 and −4 it gave the only state that the defect holds by itself in r²SCAN. This study's search in PBEsol hadn't reached −2, −3 and −4. Each form that we had reached so was also tried in PBEsol at any nearby charge where it seemed promising, and only the best were supplied.", "But for what was supplied, only its likeliest places and some random ones were calculated, so a lower one may have been missed.", "A guest that takes a host atom's site, and leaves that atom between the others, can count as this defect too, but the search often misses such forms. The values aren't compared with those of the two as separate defects, which may cost less.", "Only the nearest neighbours are listed, so longer bonds may be left out.", "Every value leaves out spin–orbit coupling, which in r²SCAN hardly changes the host's gap.", "The host was relaxed with its symmetry kept. On a coarser k-mesh that both codes took, VASP's gap with the supercell's PAW files differs from our DFT code's in HSE06 by −0.006 eV (−0.1%), and in DD-RSH-CAM by −0.030 eV (−0.2%).", "DD-RSH-CAM's share of exact exchange comes from the electronic permittivity in r²SCAN, and wasn't made self-consistent. Fitted to the screening in the random-phase approximation on r²SCAN's bands, its inverse range is 1.51 Å⁻¹.", "The search can still miss a lower structure. In 91 settled defects of a random sample, twelve further random starting structures at each charge that they held lowered the least energy at some Fermi level by over 0.1 eV in 11, in r²SCAN's first supercell. The median of those falls was 0.4 eV (17% of the gap), and the largest 1.9 eV. Counting unstable charges too, 27 of 424 states fell by over 0.1 eV. This record's search had one more round than was tested there, and how often that still misses a structure wasn't measured.", "To scale any error here, 0.1 eV is 1.1% of this crystal's gap in HSE06. The tests and other runs of ours that the methods' notes cite mostly used earlier builds of the programs."], "on r²SCAN": ["Aligned by the mean electrostatic potential, HSE06's valence-band top lies 1.04 eV below r²SCAN's, and its conduction-band bottom 0.37 eV above r²SCAN's, whose gap is 8.04 eV with the supercell's settings. Unless it is said below, a deep level stays put while those edges move, so its depth changes by that edge's shift.", "With r²SCAN, VASP also relaxed the states that are stable or nearly so in a larger supercell, of 117 atoms whose images lie 12.8 Å apart, and corrected them likewise. That changed their energies by −0.38 eV at +3, −0.23 eV at +2, −0.07 eV at +1, −0.05 eV at 0, +0.02 eV at −1, +0.10 eV at −2, +0.39 eV at −3 and +0.31 eV at −4. The results include those changes, while the structures and the relaxation that follows a capture are the first cell's. Any other charge takes the change of the nearest one that was repeated. Counting from the valence-band top, the first cell alone gave (+3/+2) at 0.01 eV; (+2/+1) at 1.41 eV; (+1/−1) at 7.16 eV; (−1/−3) at 8.63 eV. Not all of that is settled. A still larger cell might move (+3/+2), (+2/+1) and (−1/−3) by up to as much again, either way.", "The level (+1/−1) takes more than one electron at once (negative U), and there the charge 0 lies 0.23 eV higher.", "At a charge of +1, it has 8 F at 2.38 Å and 6 Ca at 2.87 Å. At a charge of +2, with one unpaired electron and 55% of the atoms' spin on one Ag, it has 8 F at 2.09 to 2.37 Å. At a charge of +3, with two unpaired electrons and 42% of the atoms' spin on one Ag, it has 8 F at 2.13 to 2.42 Å. At a charge of −1, it has 4 F at 2.57 to 3.05 Å and 3 Ca at 2.63 to 2.76 Å, and one F atom has moved 3.9 Å off its site. At a charge of −3, it has 6 Ca at 2.81 to 3.17 Å and 8 F at 2.91 to 3.43 Å, and one F atom has moved 3.7 Å off its site.", "At a charge of −1 the defect can capture a hole from the valence-band top, which frees 6.97 eV. The atoms then rearrange, by 23.1 amu^½ Å in mass-weighted distance, and give 2.37 eV to phonons, so the emission peaks at 4.60 eV. Of that relaxation, 0.66 eV is the correction for the cell's size, mostly for the ions' polarisation beyond it. The motion and its forces are only those within the cell. An atom moves by 1.5 Å or more, even to the nearest copy of the final structure. Any error in HSE06's gap passes into these energies. So this capture's relaxation may include a step from one well to another, which one pair of parabolas doesn't describe, and no phonon energy, Huang–Rhys factor, barrier or width is given. This capture is at the level (0/−1), 6.97 eV above the valence-band top and 2.47 eV below the conduction-band bottom. That isn't among the levels above, since the state at a charge of 0 misses being stable by 0.23 eV where it comes nearest. In that state, with one unpaired electron and 51% of the atoms' spin on one Ag, it has 8 F at 2.50 Å and 6 Ca at 2.81 Å. This isn't the light of a transition within Ag's own d or f shells, which wasn't calculated. The hole is taken from its band's edge, though by this method it first traps itself in this crystal, by 1.76 eV, which would lower the zero-phonon line by as much. In our tests of an earlier version of this method in GaN, emission peaks were 0.15 to 0.9 eV too low, or 4 to 26% of its gap.", "Where Ag has a partly filled d or f shell, its levels are less sure, since r²SCAN misplaces such a shell.", "At a charge of +3, but for the move of the valence-band top to HSE06's, holes are bound hardly more deeply than in the perfect crystal, if at all, and may lie on the host. So that charge isn't counted. A charge more negative than −1 would be unusual for this defect, and isn't counted. Its last electrons may be trapped on the host's atoms beside it. Whether a charge more positive than +2 is stable isn't known, since that turns on an energy that this method can't give. Whether a charge more negative than −1 is stable isn't known, since that turns on an energy that this method can't give.", "These numbers aren't settled, and are only for information. With the Fermi level at the valence-band top, the formation energy came out at −3.38 eV at a charge of +3, 21.67 eV at −2, 30.38 eV at −3 and 39.84 eV at −4. Counted from the valence-band top, the runs put the level (+3/+2) at 0.17 eV and the level (−1/−3) at 8.81 eV.", "With the Fermi level less than 1.64 eV above the valence-band top its energy is below zero, so it would form until it had pushed the Fermi level back.", "The size correction reaches 1.8 eV in the first supercell, so the energy at a charge of +2 is less sure. By this method, the last hole at a charge of +2 is bound hardly more deeply, if at all, than one that traps itself in the perfect crystal, which gains 1.76 eV with its self-interaction avoided. So it may belong or pass to the host, and that charge may not be stable. HSE06 often makes so wide a gap too narrow, by a few tenths of an eV or, in the widest, by over 2 eV, so levels may lie further from one edge or both than is given, and one just inside the true gap may be missed. The edges' error also passes into the formation energies of charged states, and of those with a shallow or localised carrier.", "The search was cut short on the side of more negative charges, so one that isn't counted may be stable near the conduction band.", "The chemical potentials rest on energies at 0 K in r²SCAN, by our DFT code, of the elements, the host and any competing phases, each relaxed within its symmetry and searched for lower magnetic states in small cells. Those phases were picked from lists of known and predicted crystals by earlier calculations and learned potentials' estimates, so one may have been missed. Unmeasured cells that seem to be only the host with a little of the guest weren't counted."], "on HSE06": ["Our DFT code then relaxed the perfect cell and nine of the defect's structures in HSE06, on the same lattice. The perfect cell's atoms hardly moved. The valence-band top is the perfect cell's highest level, moved by HSE06's step from its k-point to the true top, and the gap of 9.4 eV is HSE06's by our DFT code.", "The study in r²SCAN has these doubts. At a charge of +3, but for the move of the valence-band top to HSE06's, holes are bound hardly more deeply than in the perfect crystal, if at all, and may lie on the host. So that charge isn't counted. A charge more negative than −1 would be unusual for this defect, and isn't counted. Its last electrons may be trapped on the host's atoms beside it. Whether a charge more positive than +2 is stable isn't known, since that turns on an energy that this method can't give. Whether a charge more negative than −1 is stable isn't known, since that turns on an energy that this method can't give. The hybrid started only from what was supplied, and from that study's structures, so a level beside a charge of +3 and −3 isn't settled here either.", "At each structure's end our DFT code searched for a lower electronic state, with the net spin free. The atoms were held in that search, so it can miss a state that is lower only once they have moved. For the states that count it found none more than 0.03 eV lower.", "Last, this hybrid relaxed the defect straight from each supplied structure. At −1, −2, −3 and −4 that gave the state that counts, whose gain on relaxing is from there.", "With r²SCAN, VASP also relaxed the states that are stable or nearly so in a larger supercell, of 117 atoms whose images lie 12.8 Å apart, and corrected them likewise. That changed their energies by −0.38 eV at +3, −0.23 eV at +2, −0.07 eV at +1, −0.05 eV at 0, +0.02 eV at −1, +0.10 eV at −2, +0.39 eV at −3 and +0.31 eV at −4. HSE06 wasn't run in that cell, and its energies at those charges are given the same changes. A still larger cell might move a level by up to as much again, either way. Any other charge takes the change of the nearest one that was repeated.", "As the Fermi level rises through the gap, the defect's charge seems to go from +3 to +2, then +1, then −1, then −3. (+3/+2) isn't settled, and came out 0.05 eV above the valence-band top and 9.39 eV below the conduction-band bottom. (+2/+1) lies 1.55 eV above the valence-band top and 7.89 eV below the conduction-band bottom. (+1/−1) lies 7.25 eV above the valence-band top and 2.19 eV below the conduction-band bottom. It takes more than one electron at once (negative U), and there the charge 0 lies 0.31 eV higher. (−1/−3) isn't settled, and came out 8.99 eV above the valence-band top and 0.45 eV below the conduction-band bottom. It takes more than one electron at once, but there the charge −2 lies 0.10 eV higher, so near that a negative U isn't shown.", "Counting from the valence-band top, the study from r²SCAN's energies, in the same gap, has (+3/+2) at 0.17 eV; (+2/+1) at 1.57 eV; (+1/−1) at 7.20 eV; (−1/−3) at 8.81 eV. Not all of that study's levels are settled.", "At a charge of +1, it has 8 F at 2.38 Å and 6 Ca at 2.89 Å. At a charge of +2, with one unpaired electron and 61% of the atoms' spin on one Ag, it has 8 F at 2.07 to 2.36 Å. At a charge of +3, with two unpaired electrons and 46% of the atoms' spin on one Ag, it has 8 F at 2.10 to 2.46 Å. At a charge of −1, it has 5 F at 2.60 to 3.16 Å and 3 Ca at 2.62 to 2.75 Å, and one F atom has moved 3.8 Å off its site. At a charge of −3, it has 6 Ca at 2.80 to 3.17 Å and 7 F at 2.90 to 3.37 Å, and one F atom has moved 3.7 Å off its site.", "The defect's own relaxation in HSE06 gained 0.09 eV at +3, 0.05 eV at +2, 0.02 eV at +1, 0.02 eV at 0, 0.03 eV at −1, 0.04 eV at −2, 0.04 eV at −3 and 0.02 eV at −4.", "The following capture's numbers are only for information, and aren't settled, since one of its two states isn't counted as stable. At a charge of −1 the defect can capture a hole from the valence-band top, which frees 6.94 eV. The atoms then rearrange, by 23.2 amu^½ Å in mass-weighted distance, and give 2.36 eV to phonons, so the emission peaks at 4.59 eV. Of that relaxation, 0.67 eV is the correction for the cell's size, mostly for the ions' polarisation beyond it. The motion and its forces are only those within the cell. An atom moves by 1.5 Å or more, even to the nearest copy of the final structure. Any error in HSE06's gap passes into these energies. So this capture's relaxation may include a step from one well to another, which one pair of parabolas doesn't describe, and no phonon energy, Huang–Rhys factor, barrier or width is given. This capture is at the level (0/−1), 6.94 eV above the valence-band top and 2.50 eV below the conduction-band bottom. That isn't among the levels above, since the state at a charge of 0 misses being stable by 0.31 eV where it comes nearest. In that state, with one unpaired electron and 42% of the atoms' spin on one Ag, it has 8 F at 2.51 Å and 6 Ca at 2.84 Å.", "Where Ag has a partly filled d or f shell, its levels are less sure, since its starting structures and spins come mostly from semilocal functionals, and a hybrid too can misplace such a shell. That near the valence-band top, and at so high a charge, (+3/+2) may not lie in the gap at all, given the error of the correction for the cell's size.", "In the study in r²SCAN, the last hole at a charge of +2 is bound hardly more deeply, if at all, than one that traps itself in the perfect crystal, which gains 1.76 eV with its self-interaction avoided. So it may belong or pass to the host, and that charge may not be stable. HSE06 often makes so wide a gap too narrow, by a few tenths of an eV or, in the widest, by over 2 eV, so levels may lie further from one edge or both than is given, and one just inside the true gap may be missed."], "on DD-RSH-CAM": ["Our DFT code then relaxed the perfect cell and nine of the defect's structures in DD-RSH-CAM, on the same lattice. The perfect cell's atoms hardly moved. The valence-band top is the perfect cell's highest level, moved by DD-RSH-CAM's step from its k-point to the true top, and the gap of 13.3 eV is DD-RSH-CAM's by our DFT code. DD-RSH-CAM's share of exact exchange falls from 100% at short range to 46% at long range, which is the inverse of the crystal's electronic permittivity, and is half way between at 0.3 Å.", "The study in r²SCAN has these doubts. At a charge of +3, but for the move of the valence-band top to HSE06's, holes are bound hardly more deeply than in the perfect crystal, if at all, and may lie on the host. So that charge isn't counted. A charge more negative than −1 would be unusual for this defect, and isn't counted. Its last electrons may be trapped on the host's atoms beside it. Whether a charge more positive than +2 is stable isn't known, since that turns on an energy that this method can't give. Whether a charge more negative than −1 is stable isn't known, since that turns on an energy that this method can't give. The hybrid started only from what was supplied, and from that study's structures, so a level beside a charge of +3 and −3 isn't settled here either.", "At each structure's end our DFT code searched for a lower electronic state, with the net spin free. The atoms were held in that search, so it can miss a state that is lower only once they have moved. For the states that count it found none more than 0.03 eV lower.", "Last, this hybrid relaxed the defect straight from each supplied structure. At −1, −2, −3 and −4 that gave the state that counts, whose gain on relaxing is from there.", "With r²SCAN, VASP also relaxed the states that are stable or nearly so in a larger supercell, of 117 atoms whose images lie 12.8 Å apart, and corrected them likewise. That changed their energies by −0.38 eV at +3, −0.23 eV at +2, −0.07 eV at +1, −0.05 eV at 0, +0.02 eV at −1, +0.10 eV at −2, +0.39 eV at −3 and +0.31 eV at −4. DD-RSH-CAM wasn't run in that cell, and its energies at those charges are given the same changes. A still larger cell might move a level by up to as much again, either way. Any other charge takes the change of the nearest one that was repeated.", "As the Fermi level rises through the gap, the defect's charge seems to go from +3 to +2, then +1, then −1, then −3, then −4. (+3/+2) isn't settled, and came out 2.27 eV above the valence-band top and 11.08 eV below the conduction-band bottom. (+2/+1) lies 4.19 eV above the valence-band top and 9.15 eV below the conduction-band bottom. (+1/−1) lies 10.26 eV above the valence-band top and 3.08 eV below the conduction-band bottom. It takes more than one electron at once (negative U), and there the charge 0 lies 0.51 eV higher. (−1/−3) isn't settled, and came out 11.94 eV above the valence-band top and 1.40 eV below the conduction-band bottom. It takes more than one electron at once, but there the charge −2 lies 0.01 eV higher, so near that a negative U isn't shown. (−3/−4) isn't settled, and came out 12.60 eV above the valence-band top and 0.74 eV below the conduction-band bottom.", "Counting from the valence-band top, the study from r²SCAN's energies, in HSE06's gap of 9.4 eV, has (+3/+2) at 0.17 eV; (+2/+1) at 1.57 eV; (+1/−1) at 7.20 eV; (−1/−3) at 8.81 eV. That puts (+3/+2) 9.28 eV, (+2/+1) 7.88 eV, (+1/−1) 2.24 eV and (−1/−3) 0.63 eV below HSE06's conduction-band bottom. Not all of that study's levels are settled.", "At a charge of +1, it has 8 F at 2.37 Å. At a charge of +2, with one unpaired electron and 73% of the atoms' spin on one Ag, it has 8 F at 2.03 to 2.34 Å. At a charge of +3, with two unpaired electrons and 55% of the atoms' spin on one Ag, it has 6 F at 2.04 Å. At a charge of −1, it has 4 F at 2.58 to 3.05 Å and 3 Ca at 2.67 to 2.74 Å, and one F atom has moved 3.8 Å off its site. At a charge of −3, it has 6 Ca at 2.82 to 3.16 Å and 8 F at 2.86 to 3.40 Å, and one F atom has moved 3.7 Å off its site.", "The defect's own relaxation in DD-RSH-CAM gained 0.45 eV at +3, 0.14 eV at +2, 0.03 eV at +1, 0.04 eV at 0, 0.09 eV at −1, 0.11 eV at −2, 0.15 eV at −3 and 0.10 eV at −4.", "At a charge of +2 the defect can capture an electron from the conduction-band bottom, which frees 9.15 eV. The atoms then move, by 3.1 amu^½ Å in mass-weighted distance, and give 2.36 eV to phonons, so the emission peaks at 6.78 eV. Of that relaxation, 0.70 eV is the correction for the cell's size, mostly for the ions' polarisation beyond it. The motion and its forces are only those within the cell. By the forces that set off that motion, the phonons' mean energy is 56 meV, and so the Huang–Rhys factor is 43. That makes the band 0.85 eV wide at half its height in the cold, and 0.96 eV at 300 K. The two states' parabolas cross 4.9 eV up, which is the classical barrier to capture without light. Any error in DD-RSH-CAM's gap passes into these energies. Stiff modes rule the phonons' mean energy, so the Huang–Rhys factor is a lower bound. This isn't the light of a transition within Ag's own d or f shells, which wasn't calculated. This hybrid's light, as it's calculated here, wasn't checked against measurement.", "Where Ag has a partly filled d or f shell, its levels are less sure, since its starting structures and spins come mostly from semilocal functionals, and a hybrid too can misplace such a shell. The study stops at a charge of −4, though the defect may have room for more electrons. So a level may be missing where the Fermi level is high.", "In the study in r²SCAN, the last hole at a charge of +2 is bound hardly more deeply, if at all, than one that traps itself in the perfect crystal, which gains 1.76 eV with its self-interaction avoided. So it may belong or pass to the host, and that charge may not be stable. In our tests on seven alkali halides, DD-RSH-CAM's gap was within 0.45 eV of the measured one in five, and 0.8 and 1.3 eV too wide in the two fluorides. So this gap may be too wide, and levels may lie nearer one edge or both than is given.", "No charge more positive than +3 was calculated, though it may reach one, so a level may be missing, and the formation energy too high."]}, "run_times": ["HSE06 single point, with a search for lower states, in our DFT code (60 atoms): 194 s on 8 vCPUs (AMD EPYC).", "HSE06 relaxation, with a search for lower states, in our DFT code, 6 runs (60 to 61 atoms): 82 to 2,305 s each on 8 vCPUs (AMD EPYC, Intel Xeon).", "HSE06 band edges of the host in our DFT code (3 atoms): 7 s on 16 vCPUs (AMD EPYC).", "DD-RSH-CAM single point, with a search for lower states, in our DFT code, 2 runs (60 to 61 atoms): 246 to 270 s each on 8 vCPUs (AMD EPYC, Intel Xeon).", "DD-RSH-CAM relaxation, with a search for lower states, in our DFT code, 6 runs (60 to 61 atoms): 139 to 4,041 s each on 8 vCPUs (AMD EPYC, Intel Xeon).", "DD-RSH-CAM band edges of the host in our DFT code (3 atoms): 8 s on 16 vCPUs (AMD EPYC).", "HSE06 relaxation, with a search for lower states, in our DFT code, 5 runs (61 atoms): 15 to 23 s each on one H100.", "HSE06 single point, with a search for lower states, in our DFT code (61 atoms): 13 s on one H100.", "DD-RSH-CAM relaxation, with a search for lower states, in our DFT code, 4 runs (61 atoms): 27 to 39 s each on one H100.", "HSE06 single point of a reference in our DFT code (1 atoms): 16 s on 8 vCPUs (AMD EPYC).", "r²SCAN single point, with a search for lower states, in our DFT code, 6 runs (60 to 61 atoms): 30 to 126 s each on 8 vCPUs (AMD EPYC, AMD EPYC 9755, Intel Xeon).", "r²SCAN single point of a reference in our DFT code (1 atoms): 4 s on 8 vCPUs (AMD EPYC).", "G₀W₀ of the host in our DFT code (3 atoms): 6 s on 16 vCPUs (AMD EPYC).", "G₀W₀ of a doped supercell in our DFT code, 3 runs (61 atoms): 48 to 196 s each on 16 vCPUs (AMD EPYC, Intel Xeon 6975P-C)."]}